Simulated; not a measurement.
{"material": "PdGa on Ga₂AsP(110)", "family": "metallic compounds on III–V and II–VI semiconductors", "design": {"semiconductor": "Ga2AsP", "face": "(110)", "contact": "PdGa"}, "name": "PdGa on Ga₂AsP(110)", "semiconductor": "Ga2AsP", "semiconductor_face": "(110)", "contact": "PdGa", "contact_structure": "relaxed from COD 8103055", "contact_space_group": "P2_13", "spin": "none, so any magnetic order is left out", "terminating_element": null, "segregated_element": null, "method": "Periodic cells of alternating semiconductor and contact, each with two interfaces and its own orientation of the contact, which takes the strain. The learned potential PET-MAD chose each cell's endings and arrangement. Our DFT code then relaxed all but the semiconductor's middle in r²SCAN (PAW, 480 eV). A barrier joins r²SCAN's Fermi level to the bulk's HSE06 band edges through the electrostatic potential in that middle, with spin–orbit coupling in the valence edge. It and the interface energy are means of the cell's two interfaces. The interface energy is against the bulk semiconductor and the strained contact, whose strain energy is the learned potential's, at the chemical potentials given, which are in the middle of any range that is left free, and against the pure element for any added atoms. That with no reservoir has each cell at the potentials that favour it least, of those that the two crystals allow with the difference between the two mixed elements held as given. A relaxation has settled once its forces are under 0.12 eV/Å and the next step promises under 0.03 eV, or once they are under 0.35 eV/Å and two steps have gained under 0.03 eV.", "check_against_measurements": {"summary": "This method failed its comparison with measurements on such contacts. Against 47 published barriers of cleanly laid contacts on III–V crystals, nearly all pure metals and two on an antimony-covered face, it was 0.30 eV off (root mean square), and 0.19 eV too low on average. The difference between two contacts on one crystal was 0.22 eV off, which is worse than the 0.17 eV of predicting none, though the difference between two semiconductors under one metal did beat that. These compounds, the ordered alloys and interface energies are unchecked. So these values are this method's, and aren't known to be a real contact's.", "properties": {}}, "notes": ["arsenic's chemical potential is against its layers as r²SCAN relaxed them, which lie much further apart than in grey arsenic", "every interface is clean and at 0 K; the search lets the outer 3 to 4 Å of each crystal mix, which for a reactive metal can take up most or all of the contact, as that may be only 11 Å thick", "the search is short and can miss the lowest arrangement, and the barriers have no image lowering or band bending", "the k-mesh is shifted to leave out the zone's centre, so states at a band's very edge aren't sampled; a negative barrier means that the Fermi level lies in the band, and its size is rough", "VASP supplied the band edges' small steps from the k-mesh to the true extrema, and the spin–orbit shift", "the two mixed elements' chemical potentials differ as the energies of formation of GaAs and GaP do, or as nearly as the contact allows", "Ga₂AsP is an ordered crystal, which stands for the alloy with equal parts"], "electron_barrier_eV": 1.25, "hole_barrier_eV": 0.56, "hse06_band_gap_eV": 1.81, "interface_energy_J_per_m2": 1.19, "interface_energy_with_no_reservoir_J_per_m2": 1.27, "values_are": "means over the cells", "cells_without_a_result": 0, "barrier_standard_error_eV": 0.1, "barrier_standard_error_is": "from the 0.14 eV by which such a contact's cells usually scatter", "chemical_potentials_against_the_elements_eV": {"Ga": -0.44, "As": -0.44, "P": -0.59, "Pd": -0.88}, "cells": [{"contact_face": "(110)", "contact_strains_percent": [-1.8, -1.8], "area_angstrom2": 65.6, "formula": "As22Ga70P18Pd32", "electron_barrier_eV": 1.31, "hole_barrier_eV": 0.49, "interface_energy_J_per_m2": 1.2, "k_mesh": [4, 4, 1], "largest_force_eV_per_angstrom": 0.059, "relaxation_settled": true, "thickest_mixed_layer_angstrom": 0.0, "contact_atoms": 63, "contact_atoms_over_3.6_angstrom_from_the_semiconductors": 43, "structure_from_the_learned_potential": {"lattice_angstrom": [[3.93, 5.561, 0.0], [-7.861, 5.561, 0.0], [0.079, 3.469, 40.404]], "species": ["Ga", "Ga", "Pd", "Ga", "Pd", "Ga", "Pd", "Pd", "Pd", "Pd", "Ga", "Pd", "Pd", "Ga", "Ga", "Ga", "Ga", "As", "As", "Ga", "As", "P", "P", "P", "Ga", "Ga", "Ga", "Ga", "Ga", "Ga", "As", "As", "As", "Ga", "P", "Ga", "P", "Ga", "P", "As", "Ga", "As", "Ga", "As", "Ga", "Ga", "P", "Ga", "P", "Ga", "P", "As", "Ga", "As", "Ga", "As", "Ga", "Ga", "P", "Ga", "P", "Ga", "P", "As", "Ga", "As", "Ga", "As", "Ga", "Ga", "P", "Ga", "P", "Ga", "P", "As", "As", "As", "Ga", "Ga", "Ga", "Ga", "P", "P", "Ga", "P", "Ga", "Ga", "As", "Ga", "Ga", "As", "As", "As", "Ga", "Ga", "Ga", "Pd", "Pd", "Ga", "Pd", "Pd", "Pd", "Pd", "Pd", "Ga", "Pd", "Ga", "Ga", "Ga", "Ga", "Ga", "Ga", "Ga", "Pd", "Pd", "Pd", "Pd", "Pd", "Pd", "Pd", "Pd", "Ga", "Ga", "Ga", "Ga", "Ga", "Ga", "Ga", "Ga", "Pd", "Pd", "Pd", "Pd", "Pd", "Pd", "Pd", "Pd", "Ga", "Ga", "Ga", "Ga"], "cartesian_positions_angstrom": [[0.91, 6.353, -16.168], [-3.062, 9.232, -16.056], [-1.542, 7.247, -15.578], [-3.977, 6.431, -15.37], [2.429, 4.48, -15.389], [0.062, 3.579, -15.269], [-2.276, 4.492, -14.904], [-6.217, 7.26, -14.548], [-1.356, 1.707, -14.351], [-5.218, 4.465, -14.369], [0.274, 8.116, -13.955], [0.123, 5.656, -13.808], [-3.674, 8.347, -13.712], [-3.72, 11.039, -13.582], [-2.176, 6.353, -13.161], [-5.93, 8.125, -12.154], [-1.871, 2.668, -11.915], [-3.939, 4.275, -11.95], [0.059, 4.173, -11.878], [-2.035, 8.438, -11.541], [-4.077, 9.743, -11.554], [-5.892, 7.001, -9.945], [1.945, 6.988, -9.862], [-1.938, 6.903, -9.757], [0.046, 5.554, -9.86], [-3.965, 5.636, -9.836], [-3.924, 11.295, -9.687], [-5.886, 8.302, -7.917], [-1.969, 2.751, -7.884], [-1.959, 8.275, -7.819], [-3.943, 4.169, -7.884], [0.011, 4.164, -7.866], [-3.917, 9.734, -7.827], [-3.939, 5.604, -5.903], [-1.964, 6.933, -5.874], [0.001, 0.06, -5.878], [-5.892, 6.962, -5.923], [0.011, 5.602, -5.898], [1.964, 6.962, -5.91], [-3.93, 4.171, -3.931], [-1.965, 8.293, -3.931], [-3.93, 9.732, -3.931], [-5.896, 8.293, -3.931], [0.0, 4.171, -3.931], [-1.965, 2.732, -3.931], [-3.93, 5.61, -1.965], [-1.965, 6.951, -1.965], [0.0, 0.049, -1.965], [-5.896, 6.951, -1.965], [0.0, 5.61, -1.965], [1.965, 6.951, -1.965], [-3.93, 4.171, 0.0], [-1.965, 8.293, 0.0], [-3.93, 9.732, 0.0], [-5.896, 8.293, 0.0], [0.0, 4.171, 0.0], [-1.965, 2.732, 0.0], [-3.93, 5.61, 1.965], [-1.965, 6.951, 1.965], [0.0, 0.049, 1.965], [-5.896, 6.951, 1.965], [0.0, 5.61, 1.965], [1.965, 6.951, 1.965], [-3.93, 4.171, 3.931], [-1.965, 8.293, 3.931], [-3.93, 9.732, 3.931], [-5.896, 8.293, 3.931], [0.0, 4.171, 3.931], [-1.965, 2.732, 3.931], [-3.932, 5.598, 5.928], [-1.966, 6.95, 5.9], [-0.006, 0.034, 5.899], [-5.904, 6.935, 5.88], [-0.004, 5.601, 5.91], [1.962, 6.943, 5.869], [-3.951, 9.702, 7.855], [-0.002, 4.176, 7.894], [-3.924, 4.189, 7.935], [-1.972, 2.75, 7.795], [-5.918, 8.275, 7.836], [-1.952, 8.298, 7.866], [-3.972, 11.162, 9.805], [1.947, 6.98, 9.739], [-5.929, 6.881, 9.758], [0.01, 5.62, 9.885], [-1.942, 6.966, 9.836], [-3.924, 5.618, 9.965], [-2.022, 2.947, 11.529], [-3.982, 9.559, 11.672], [-1.861, 8.346, 11.772], [-5.969, 8.088, 11.757], [0.064, 4.193, 11.884], [-3.932, 4.387, 12.119], [2.105, 6.976, 13.466], [-1.174, 7.04, 13.776], [3.141, 4.712, 13.847], [-5.863, 7.033, 14.048], [0.427, 5.161, 14.199], [-3.437, 8.026, 14.452], [-1.835, 4.223, 14.538], [-4.112, 5.166, 14.796], [-0.192, 2.34, 15.181], [0.746, 7.856, 15.422], [-6.983, 5.257, 15.558], [2.322, 3.577, 16.029], [-1.553, 8.897, 16.02], [-1.629, 6.298, 16.166], [2.365, 6.065, 16.289], [-4.022, 7.039, 16.682], [0.023, 4.348, 16.789], [-3.04, 4.315, 17.179], [-6.854, 7.162, 17.273], [0.086, 7.122, 17.899], [-3.819, 9.848, 17.878], [-5.348, 5.146, 17.951], [-1.452, 2.414, 17.961], [-2.2, 7.95, 18.611], [1.75, 5.161, 18.664], [-1.216, 5.159, 18.91], [-5.121, 7.939, 18.927], [-3.585, 3.528, 19.657], [0.358, 0.752, 19.657], [-3.563, 6.066, 19.666], [0.344, 3.29, 19.714], [-1.999, 9.878, 20.335], [1.957, 7.108, 20.359], [-1.006, 7.08, 20.752], [-4.941, 9.886, 20.792], [-1.853, 4.312, 21.395], [-5.811, 7.11, 21.422], [-3.413, 7.94, 21.431], [0.537, 5.165, 21.477], [-4.143, 5.174, 22.113], [-0.22, 2.403, 22.191], [0.758, 7.922, 22.465], [-3.191, 10.73, 22.467], [-1.589, 6.282, 23.18], [2.314, 3.556, 23.229], [-1.604, 8.829, 23.132], [2.308, 6.085, 23.315], [-3.975, 7.12, 23.819], [-0.01, 4.352, 23.948]]}, "structure_relaxed_in_r2scan": {"lattice_angstrom": [[3.93, 5.561, 0.0], [-7.861, 5.561, 0.0], [0.048, 3.47, 40.436]], "species": ["Ga", "Ga", "Pd", "Ga", "Pd", "Ga", "Pd", "Pd", "Pd", "Pd", "Ga", "Pd", "Pd", "Ga", "Ga", "Ga", "Ga", "As", "As", "Ga", "As", "P", "P", "P", "Ga", "Ga", "Ga", "Ga", "Ga", "Ga", "As", "As", "As", "Ga", "P", "Ga", "P", "Ga", "P", "As", "Ga", "As", "Ga", "As", "Ga", "Ga", "P", "Ga", "P", "Ga", "P", "As", "Ga", "As", "Ga", "As", "Ga", "Ga", "P", "Ga", "P", "Ga", "P", "As", "Ga", "As", "Ga", "As", "Ga", "Ga", "P", "Ga", "P", "Ga", "P", "As", "As", "As", "Ga", "Ga", "Ga", "Ga", "P", "P", "Ga", "P", "Ga", "Ga", "As", "Ga", "Ga", "As", "As", "As", "Ga", "Ga", "Ga", "Pd", "Pd", "Ga", "Pd", "Pd", "Pd", "Pd", "Pd", "Ga", "Pd", "Ga", "Ga", "Ga", "Ga", "Ga", "Ga", "Ga", "Pd", "Pd", "Pd", "Pd", "Pd", "Pd", "Pd", "Pd", "Ga", "Ga", "Ga", "Ga", "Ga", "Ga", "Ga", "Ga", "Pd", "Pd", "Pd", "Pd", "Pd", "Pd", "Pd", "Pd", "Ga", "Ga", "Ga", "Ga"], "cartesian_positions_angstrom": [[0.947, 6.345, -16.189], [-3.037, 9.248, -16.057], [-1.506, 7.26, -15.603], [-3.945, 6.474, -15.409], [2.459, 4.471, -15.423], [0.104, 3.564, -15.273], [-2.236, 4.488, -14.917], [-6.184, 7.248, -14.512], [-1.322, 1.687, -14.374], [-5.144, 4.478, -14.406], [0.329, 8.121, -13.974], [0.192, 5.65, -13.822], [-3.633, 8.35, -13.718], [-3.687, 11.012, -13.593], [-2.1, 6.381, -13.218], [-5.981, 8.147, -12.139], [-1.908, 2.665, -11.922], [-4.007, 4.206, -11.936], [-0.002, 4.202, -11.84], [-2.087, 8.357, -11.511], [-4.098, 9.73, -11.551], [-5.913, 7.008, -9.93], [1.929, 6.989, -9.852], [-1.979, 6.887, -9.695], [0.023, 5.567, -9.836], [-3.998, 5.633, -9.848], [-3.94, 11.297, -9.694], [-5.896, 8.298, -7.911], [-1.983, 2.749, -7.885], [-1.982, 8.285, -7.796], [-3.958, 4.17, -7.888], [-0.0, 4.165, -7.855], [-3.934, 9.742, -7.83], [-3.946, 5.604, -5.907], [-1.968, 6.935, -5.863], [-0.008, 0.062, -5.878], [-5.897, 6.963, -5.918], [0.007, 5.602, -5.895], [1.957, 6.967, -5.907], [-3.93, 4.171, -3.931], [-1.965, 8.293, -3.931], [-3.93, 9.732, -3.931], [-5.896, 8.293, -3.931], [0.0, 4.171, -3.931], [-1.965, 2.732, -3.931], [-3.93, 5.61, -1.965], [-1.965, 6.951, -1.965], [0.0, 0.049, -1.965], [-5.896, 6.951, -1.965], [0.0, 5.61, -1.965], [1.965, 6.951, -1.965], [-3.93, 4.171, 0.0], [-1.965, 8.293, 0.0], [-3.93, 9.732, 0.0], [-5.896, 8.293, 0.0], [0.0, 4.171, 0.0], [-1.965, 2.732, 0.0], [-3.93, 5.61, 1.965], [-1.965, 6.951, 1.965], [0.0, 0.049, 1.965], [-5.896, 6.951, 1.965], [0.0, 5.61, 1.965], [1.965, 6.951, 1.965], [-3.93, 4.171, 3.931], [-1.965, 8.293, 3.931], [-3.93, 9.732, 3.931], [-5.896, 8.293, 3.931], [0.0, 4.171, 3.931], [-1.965, 2.732, 3.931], [-3.932, 5.604, 5.927], [-1.965, 6.961, 5.907], [-0.008, 0.039, 5.894], [-5.905, 6.94, 5.878], [-0.009, 5.606, 5.905], [1.96, 6.945, 5.866], [-3.956, 9.71, 7.851], [-0.008, 4.181, 7.882], [-3.924, 4.2, 7.938], [-1.977, 2.751, 7.788], [-5.922, 8.276, 7.834], [-1.957, 8.307, 7.876], [-3.98, 11.175, 9.793], [1.936, 6.981, 9.726], [-5.928, 6.883, 9.747], [-0.007, 5.626, 9.867], [-1.946, 6.99, 9.854], [-3.913, 5.635, 9.966], [-2.027, 2.929, 11.526], [-3.987, 9.571, 11.657], [-1.881, 8.342, 11.83], [-5.976, 8.087, 11.755], [0.047, 4.173, 11.832], [-3.934, 4.384, 12.117], [2.116, 6.956, 13.463], [-1.142, 7.007, 13.798], [3.119, 4.695, 13.837], [-5.816, 7.042, 14.054], [0.434, 5.102, 14.158], [-3.388, 8.034, 14.422], [-1.832, 4.23, 14.527], [-4.112, 5.172, 14.804], [-0.168, 2.327, 15.165], [0.777, 7.853, 15.416], [-6.974, 5.253, 15.517], [2.325, 3.569, 16.015], [-1.542, 8.88, 16.024], [-1.636, 6.289, 16.185], [2.38, 6.054, 16.307], [-4.005, 7.073, 16.673], [0.041, 4.35, 16.757], [-3.024, 4.306, 17.177], [-6.885, 7.158, 17.284], [0.092, 7.114, 17.911], [-3.819, 9.857, 17.867], [-5.353, 5.145, 17.903], [-1.47, 2.405, 17.964], [-2.186, 7.953, 18.624], [1.768, 5.145, 18.694], [-1.198, 5.145, 18.876], [-5.097, 7.929, 18.873], [-3.597, 3.566, 19.639], [0.363, 0.766, 19.662], [-3.573, 6.07, 19.663], [0.35, 3.281, 19.72], [-1.99, 9.9, 20.326], [1.953, 7.119, 20.355], [-1.018, 7.083, 20.756], [-4.948, 9.893, 20.818], [-1.856, 4.29, 21.383], [-5.811, 7.136, 21.434], [-3.424, 7.943, 21.432], [0.505, 5.162, 21.467], [-4.125, 5.156, 22.135], [-0.207, 2.393, 22.225], [0.756, 7.908, 22.436], [-3.166, 10.726, 22.455], [-1.59, 6.294, 23.179], [2.316, 3.577, 23.253], [-1.593, 8.824, 23.149], [2.297, 6.085, 23.313], [-3.963, 7.125, 23.82], [-0.018, 4.35, 23.967]]}}, {"contact_face": "(110)", "contact_strains_percent": [-1.8, -1.8], "area_angstrom2": 65.6, "formula": "As21Ga70P18Pd32", "electron_barrier_eV": 1.18, "hole_barrier_eV": 0.63, "interface_energy_J_per_m2": 1.19, "rough_electron_barriers_at_the_semiconductors_upper_and_lower_faces_from_the_field_in_its_middle_eV": [1.31, 1.04], "k_mesh": [4, 4, 1], "largest_force_eV_per_angstrom": 0.036, "relaxation_settled": true, "thickest_mixed_layer_angstrom": 0.0, "contact_atoms": 63, "contact_atoms_over_3.6_angstrom_from_the_semiconductors": 43, "structure_from_the_learned_potential": {"lattice_angstrom": [[3.93, 5.561, 0.0], [-7.861, 5.561, 0.0], [-2.323, 0.288, 39.993]], "species": ["Ga", "Ga", "Ga", "Ga", "Ga", "Pd", "Ga", "Pd", "Pd", "Pd", "Pd", "Pd", "Ga", "Ga", "Pd", "Pd", "Ga", "As", "Ga", "Ga", "As", "As", "P", "P", "Ga", "P", "Ga", "Ga", "Ga", "Ga", "Ga", "As", "As", "As", "Ga", "P", "Ga", "P", "Ga", "P", "As", "Ga", "As", "Ga", "As", "Ga", "Ga", "P", "Ga", "P", "Ga", "P", "As", "Ga", "As", "Ga", "As", "Ga", "Ga", "P", "Ga", "P", "Ga", "P", "As", "Ga", "As", "Ga", "As", "Ga", "Ga", "P", "Ga", "P", "Ga", "P", "As", "As", "As", "Ga", "Ga", "Ga", "Ga", "Ga", "Ga", "P", "P", "P", "As", "Ga", "As", "As", "Ga", "Ga", "Ga", "Ga", "Ga", "Ga", "Pd", "Ga", "Pd", "Pd", "Pd", "Pd", "Pd", "Ga", "Pd", "Pd", "Ga", "Ga", "Ga", "Ga", "Ga", "Ga", "Ga", "Pd", "Pd", "Pd", "Pd", "Pd", "Pd", "Pd", "Pd", "Ga", "Ga", "Ga", "Ga", "Ga", "Ga", "Ga", "Ga", "Pd", "Pd", "Pd", "Pd", "Pd", "Pd", "Pd", "Pd", "Ga", "Ga"], "cartesian_positions_angstrom": [[-3.554, 7.698, -16.22], [0.394, 4.946, -16.152], [-0.558, 7.771, -15.808], [-4.528, 10.524, -15.743], [0.316, 2.144, -15.063], [-2.112, 9.671, -15.164], [-3.649, 4.936, -15.055], [1.822, 6.894, -15.032], [-1.388, 4.077, -14.357], [-2.333, 6.914, -14.155], [-5.279, 6.756, -14.092], [1.58, 4.066, -14.004], [-3.936, 8.778, -13.523], [-0.028, 6.003, -13.455], [0.079, 8.464, -13.354], [3.886, 5.862, -13.345], [-1.677, 2.06, -12.359], [-4.599, 4.964, -12.188], [-6.516, 7.681, -12.086], [-1.8, 7.813, -11.863], [-0.16, 4.107, -11.851], [-3.044, 10.015, -11.539], [1.998, 6.881, -9.956], [-5.89, 7.131, -9.784], [-3.994, 5.694, -9.888], [-1.918, 6.852, -9.751], [0.058, 5.52, -9.809], [-3.841, 11.265, -9.59], [-1.983, 2.688, -7.965], [-1.939, 8.284, -7.84], [-5.893, 8.372, -7.796], [-3.929, 4.167, -7.963], [-0.026, 4.142, -7.833], [-3.894, 9.725, -7.759], [-3.923, 5.578, -5.929], [-1.965, 6.938, -5.89], [0.004, 0.081, -5.85], [-5.877, 6.948, -5.894], [-0.004, 5.61, -5.885], [1.954, 6.963, -5.933], [-3.93, 4.171, -3.931], [-1.965, 8.293, -3.931], [-3.93, 9.732, -3.931], [-5.896, 8.293, -3.931], [0.0, 4.171, -3.931], [-1.965, 2.732, -3.931], [-3.93, 5.61, -1.965], [-1.965, 6.951, -1.965], [0.0, 0.049, -1.965], [-5.896, 6.951, -1.965], [0.0, 5.61, -1.965], [1.965, 6.951, -1.965], [-3.93, 4.171, 0.0], [-1.965, 8.293, 0.0], [-3.93, 9.732, 0.0], [-5.896, 8.293, 0.0], [0.0, 4.171, 0.0], [-1.965, 2.732, 0.0], [-3.93, 5.61, 1.965], [-1.965, 6.951, 1.965], [0.0, 0.049, 1.965], [-5.896, 6.951, 1.965], [0.0, 5.61, 1.965], [1.965, 6.951, 1.965], [-3.93, 4.171, 3.931], [-1.965, 8.293, 3.931], [-3.93, 9.732, 3.931], [-5.896, 8.293, 3.931], [0.0, 4.171, 3.931], [-1.965, 2.732, 3.931], [-3.936, 5.594, 5.916], [-1.97, 6.948, 5.924], [-0.001, 0.047, 5.876], [-5.899, 6.943, 5.9], [0.0, 5.612, 5.892], [1.966, 6.953, 5.883], [-3.942, 9.704, 7.807], [0.016, 4.184, 7.86], [-3.943, 4.16, 7.904], [-1.953, 2.762, 7.823], [-5.905, 8.273, 7.879], [-1.976, 8.274, 7.928], [-3.925, 11.147, 9.737], [0.006, 5.683, 9.781], [-3.951, 5.596, 9.884], [1.993, 6.983, 9.774], [-5.921, 6.929, 9.858], [-1.982, 6.938, 9.938], [-3.885, 9.519, 11.542], [-1.857, 2.868, 11.63], [0.098, 4.327, 11.766], [-3.985, 4.078, 11.846], [-5.964, 8.212, 11.896], [-1.928, 7.985, 12.164], [-3.976, 10.982, 13.404], [-4.779, 5.333, 13.786], [-1.025, 2.207, 13.822], [-0.035, 5.316, 14.072], [-6.311, 7.216, 14.198], [-4.013, 8.138, 14.345], [-2.449, 4.365, 14.388], [-1.757, 7.197, 14.672], [2.188, 4.449, 15.107], [-2.688, 10.009, 15.428], [1.144, 7.114, 15.454], [-4.312, 3.436, 15.954], [-0.327, 3.26, 16.021], [-4.258, 6.043, 16.14], [-0.356, 0.735, 16.172], [-1.89, 5.308, 16.654], [-5.874, 8.022, 16.738], [-2.868, 8.013, 17.121], [1.004, 5.231, 17.208], [-5.971, 5.255, 17.877], [-2.064, 2.499, 17.8], [-0.542, 7.206, 17.862], [-4.425, 9.957, 17.892], [-3.681, 4.402, 18.561], [0.226, 1.64, 18.598], [-4.664, 7.205, 18.878], [-0.757, 4.424, 18.86], [-2.296, 8.821, 19.593], [1.616, 6.062, 19.593], [-2.312, 6.285, 19.633], [1.631, 3.518, 19.63], [0.036, 8.042, 20.279], [-3.917, 10.806, 20.287], [-4.865, 5.257, 20.7], [-0.96, 2.484, 20.719], [-4.011, 8.027, 21.345], [-0.085, 5.253, 21.344], [-2.478, 4.419, 21.411], [-6.423, 7.19, 21.379], [-1.708, 7.178, 22.104], [2.182, 4.404, 22.092], [-2.696, 9.981, 22.375], [1.224, 7.2, 22.424], [-4.26, 6.045, 23.123], [-0.346, 3.25, 23.149], [-4.256, 3.504, 23.206], [-0.321, 0.726, 23.204]]}, "structure_relaxed_in_r2scan": {"lattice_angstrom": [[3.93, 5.561, 0.0], [-7.861, 5.561, 0.0], [-2.322, 0.297, 40.036]], "species": ["Ga", "Ga", "Ga", "Ga", "Ga", "Pd", "Ga", "Pd", "Pd", "Pd", "Pd", "Pd", "Ga", "Ga", "Pd", "Pd", "Ga", "As", "Ga", "Ga", "As", "As", "P", "P", "Ga", "P", "Ga", "Ga", "Ga", "Ga", "Ga", "As", "As", "As", "Ga", "P", "Ga", "P", "Ga", "P", "As", "Ga", "As", "Ga", "As", "Ga", "Ga", "P", "Ga", "P", "Ga", "P", "As", "Ga", "As", "Ga", "As", "Ga", "Ga", "P", "Ga", "P", "Ga", "P", "As", "Ga", "As", "Ga", "As", "Ga", "Ga", "P", "Ga", "P", "Ga", "P", "As", "As", "As", "Ga", "Ga", "Ga", "Ga", "Ga", "Ga", "P", "P", "P", "As", "Ga", "As", "As", "Ga", "Ga", "Ga", "Ga", "Ga", "Ga", "Pd", "Ga", "Pd", "Pd", "Pd", "Pd", "Pd", "Ga", "Pd", "Pd", "Ga", "Ga", "Ga", "Ga", "Ga", "Ga", "Ga", "Pd", "Pd", "Pd", "Pd", "Pd", "Pd", "Pd", "Pd", "Ga", "Ga", "Ga", "Ga", "Ga", "Ga", "Ga", "Ga", "Pd", "Pd", "Pd", "Pd", "Pd", "Pd", "Pd", "Pd", "Ga", "Ga"], "cartesian_positions_angstrom": [[-3.538, 7.694, -16.274], [0.426, 4.93, -16.193], [-0.54, 7.772, -15.827], [-4.528, 10.527, -15.752], [0.344, 2.089, -15.088], [-2.103, 9.679, -15.212], [-3.648, 4.922, -15.084], [1.833, 6.884, -15.036], [-1.392, 4.06, -14.367], [-2.346, 6.925, -14.196], [-5.253, 6.73, -13.988], [1.553, 4.06, -14.028], [-3.93, 8.82, -13.565], [-0.064, 6.006, -13.49], [0.047, 8.452, -13.356], [3.908, 5.859, -13.329], [-1.688, 2.037, -12.36], [-4.598, 4.94, -12.158], [-6.514, 7.708, -12.054], [-1.843, 7.784, -11.877], [-0.144, 4.116, -11.868], [-3.039, 9.99, -11.504], [2.005, 6.904, -9.928], [-5.884, 7.138, -9.767], [-4.0, 5.695, -9.864], [-1.916, 6.845, -9.748], [0.073, 5.541, -9.816], [-3.843, 11.278, -9.583], [-1.979, 2.686, -7.948], [-1.945, 8.279, -7.842], [-5.898, 8.38, -7.785], [-3.931, 4.165, -7.946], [-0.029, 4.156, -7.838], [-3.896, 9.729, -7.753], [-3.925, 5.583, -5.928], [-1.965, 6.944, -5.887], [0.006, 0.083, -5.848], [-5.877, 6.954, -5.888], [-0.005, 5.613, -5.889], [1.956, 6.965, -5.919], [-3.93, 4.171, -3.931], [-1.965, 8.293, -3.931], [-3.93, 9.732, -3.931], [-5.896, 8.293, -3.931], [0.0, 4.171, -3.931], [-1.965, 2.732, -3.931], [-3.93, 5.61, -1.965], [-1.965, 6.951, -1.965], [0.0, 0.049, -1.965], [-5.896, 6.951, -1.965], [0.0, 5.61, -1.965], [1.965, 6.951, -1.965], [-3.93, 4.171, 0.0], [-1.965, 8.293, 0.0], [-3.93, 9.732, 0.0], [-5.896, 8.293, 0.0], [0.0, 4.171, 0.0], [-1.965, 2.732, 0.0], [-3.93, 5.61, 1.965], [-1.965, 6.951, 1.965], [0.0, 0.049, 1.965], [-5.896, 6.951, 1.965], [0.0, 5.61, 1.965], [1.965, 6.951, 1.965], [-3.93, 4.171, 3.931], [-1.965, 8.293, 3.931], [-3.93, 9.732, 3.931], [-5.896, 8.293, 3.931], [0.0, 4.171, 3.931], [-1.965, 2.732, 3.931], [-3.938, 5.601, 5.916], [-1.972, 6.958, 5.926], [-0.001, 0.057, 5.868], [-5.9, 6.954, 5.894], [-0.002, 5.62, 5.89], [1.967, 6.963, 5.884], [-3.944, 9.723, 7.795], [0.014, 4.204, 7.858], [-3.945, 4.171, 7.9], [-1.953, 2.774, 7.828], [-5.907, 8.291, 7.869], [-1.985, 8.283, 7.936], [-3.927, 11.17, 9.72], [-0.007, 5.702, 9.783], [-3.961, 5.616, 9.871], [1.988, 6.996, 9.776], [-5.924, 6.948, 9.828], [-1.996, 6.958, 9.946], [-3.911, 9.553, 11.522], [-1.882, 2.898, 11.635], [0.096, 4.33, 11.755], [-4.004, 4.117, 11.839], [-5.968, 8.216, 11.87], [-1.946, 8.035, 12.186], [-3.964, 10.965, 13.424], [-4.743, 5.381, 13.791], [-1.017, 2.18, 13.824], [-0.029, 5.324, 14.049], [-6.318, 7.224, 14.177], [-4.022, 8.114, 14.373], [-2.445, 4.344, 14.371], [-1.757, 7.18, 14.701], [2.187, 4.454, 15.103], [-2.678, 9.982, 15.418], [1.139, 7.1, 15.409], [-4.294, 3.43, 15.94], [-0.312, 3.234, 16.034], [-4.244, 6.004, 16.164], [-0.336, 0.723, 16.166], [-1.877, 5.266, 16.636], [-5.862, 8.016, 16.722], [-2.878, 7.997, 17.125], [1.024, 5.211, 17.205], [-5.971, 5.254, 17.894], [-2.066, 2.478, 17.786], [-0.527, 7.19, 17.833], [-4.398, 9.961, 17.886], [-3.691, 4.394, 18.595], [0.21, 1.645, 18.631], [-4.667, 7.202, 18.863], [-0.777, 4.414, 18.827], [-2.292, 8.785, 19.588], [1.62, 6.026, 19.59], [-2.296, 6.273, 19.637], [1.641, 3.51, 19.628], [0.042, 8.017, 20.258], [-3.911, 10.786, 20.283], [-4.846, 5.243, 20.724], [-0.957, 2.477, 20.728], [-4.01, 8.036, 21.36], [-0.086, 5.242, 21.338], [-2.459, 4.419, 21.431], [-6.388, 7.182, 21.367], [-1.719, 7.19, 22.13], [2.16, 4.424, 22.136], [-2.697, 9.988, 22.366], [1.204, 7.213, 22.4], [-4.233, 6.021, 23.15], [-0.346, 3.225, 23.165], [-4.254, 3.498, 23.224], [-0.309, 0.728, 23.181]]}}], "notes_on_the_results": {"notes": ["the search could add or remove atoms at the chemical potentials given, as if from a reservoir, and the interface energy includes what that gained; had the two crystals been their only source, with pure elements left over or the alloy's proportions shifted, the same cells would give 1.27 J/m², or less if those elements reacted in turn"]}, "run_times": ["structure search with the learned potential PET-MAD, 2 runs (141 to 142 atoms): 861 to 882 s each on 16 vCPUs (AMD EPYC).", "r²SCAN relaxation in our DFT code, 2 runs (141 to 142 atoms): 160 to 209 s each on 16 vCPUs (AMD EPYC).", "r²SCAN single point in our DFT code (142 atoms): 1,884 s on 16 vCPUs (Intel Xeon).", "r²SCAN single point in our DFT code (141 atoms): 368 s on 16 vCPUs (AMD EPYC)."]}